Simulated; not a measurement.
{"formula": "Mn7SbO8(AsO4)", "space_group": "Imma", "property": "electric field gradients and quadrupole couplings", "method": {"name": "r²SCAN+U (U = 1.7 eV on Mn)", "program": "dft", "known_error": "In our tests on 74 crystals, none a known magnet or with a U, 83 quadrupole couplings lay typically 10% from the measured ones, but small ones can be far off, and in four salts with nearly degenerate d orbitals Fe's Mössbauer splittings were mostly 1.6 to 3 times too large."}, "notes": ["The gradients are for atoms at rest. Vzz is the tensor's principal value of largest size. A coupling is the size of eQVzz/h, for the isotope's tabulated quadrupole moment Q (Stone, IAEA, INDC(NDS)-0833, 2021). A site's number counts its element's sites in the structure's order.", "Spin–orbit coupling is left out, which can move the gradients at and beside Sb. In our tests it moved some heavy elements' by next to nothing, and Bi's in Bi₂Se₃ by over half.", "The remaining notes are on the crystal's structure and ground state.", "A non-collinear magnetic order, of which none was calculated, may be lower.", "In our tests on oxides of divalent Mn or Ni, the gap in r²SCAN with a U was mostly too narrow, by up to 1.8 eV.", "r²SCAN+U can choose the wrong magnetic order, or give one to a crystal that really has none."], "caution": "The crystal's structure or ground state is in some doubt; see the notes after the results.", "structure": {"cell": {"a": 6.143, "b": 18.97, "c": 8.797}, "sites": [["Mn", "4c", 0.25, 0.25, 0.25], ["Mn", "8g", 0.25, 0.0935, 0.25], ["Mn", "8h", 0, 0.0736, 0.631], ["Mn", "8h", 0, 0.1664, 0.9749], ["Sb", "4a", 0, 0, 0], ["As", "4e", 0, 0.25, 0.6206], ["O", "8h", 0, 0.0103, 0.225], ["O", "8h", 0, 0.1715, 0.2163], ["O", "8h", 0, 0.1763, 0.7302], ["O", "8i", 0.23, 0.25, 0.5118], ["O", "16j", 0.2223, 0.077, 0.9949]], "relaxed_in": "r²SCAN+U (U = 1.7 eV on Mn)", "starting_structure": "a measured one from the Crystallography Open Database"}, "values": {"sites": {"Mn1": {"Vzz_1e21_V_per_m2": 6.4, "asymmetry": 0.17, "isotope": "55Mn", "quadrupole_coupling_size_MHz": 51.1, "highest_NQR_line_MHz": 15.2}, "Mn2": {"Vzz_1e21_V_per_m2": 4.62, "asymmetry": 0.19, "isotope": "55Mn", "quadrupole_coupling_size_MHz": 36.9, "highest_NQR_line_MHz": 11.0}, "Mn3": {"Vzz_1e21_V_per_m2": 5.17, "asymmetry": 0.24, "isotope": "55Mn", "quadrupole_coupling_size_MHz": 41.2, "highest_NQR_line_MHz": 12.2}, "Mn4": {"Vzz_1e21_V_per_m2": -3.57, "asymmetry": 0.19, "isotope": "55Mn", "quadrupole_coupling_size_MHz": 28.5, "highest_NQR_line_MHz": 8.5}, "Sb": {"Vzz_1e21_V_per_m2": -2.24, "asymmetry": 0.7, "isotope": "121Sb", "quadrupole_coupling_size_MHz": 29.4, "highest_NQR_line_MHz": 8.18}, "As": {"Vzz_1e21_V_per_m2": 1.5, "asymmetry": 0.29, "Vzz_axis": "along c", "isotope": "75As", "quadrupole_coupling_size_MHz": 11.3, "highest_NQR_line_MHz": 5.72}, "O1": {"Vzz_1e21_V_per_m2": 6.88, "asymmetry": 0.56, "isotope": "17O", "quadrupole_coupling_size_MHz": 4.26, "highest_NQR_line_MHz": 1.21}, "O2": {"Vzz_1e21_V_per_m2": -1.41, "asymmetry": 0.44, "isotope": "17O", "quadrupole_coupling_size_MHz": 0.872, "highest_NQR_line_MHz": 0.253}, "O3": {"Vzz_1e21_V_per_m2": 13.3, "asymmetry": 0.48, "isotope": "17O", "quadrupole_coupling_size_MHz": 8.23, "highest_NQR_line_MHz": 2.37}, "O4": {"Vzz_1e21_V_per_m2": 13.2, "asymmetry": 0.02, "isotope": "17O", "quadrupole_coupling_size_MHz": 8.15, "highest_NQR_line_MHz": 2.44}, "O5": {"Vzz_1e21_V_per_m2": 6.44, "asymmetry": 0.23, "isotope": "17O", "quadrupole_coupling_size_MHz": 3.99, "highest_NQR_line_MHz": 1.18}}}, "ground_state": {"method": "r²SCAN+U", "program": "dft", "energy_above_hull_meV_per_atom": 0, "magnetic_order": "ferrimagnetic", "kind_of_order_is_decided_in_this_method": false}, "notes_on_the_results": {"notes": ["By Löwdin's projections, As's p orbital along the axis of Vzz holds 0.67 electrons, and the two across it 0.67 each on average. These counts move charge from anions to cations, so they compare only between sites with like neighbours, and to about 0.03 electron. In our tests an imbalance of under 0.2 electron followed the gradient poorly.", "The gradients are those of the magnetic state, whose order, uneven filling of the orbitals or slight distortion can give a site a gradient or an asymmetry that the structure's symmetry forbids. Where it makes a site's atoms differ, the largest is given. Vzz runs from +4.98 to +5.17 at Mn3 and from −3.57 to −3.37 at Mn4. An NQR line leaves out the hyperfine field of that order, which would split it.", "The remaining notes are on the crystal's structure and ground state.", "The magnetic order is undecided, since the lowest states are too close to rank with confidence.", "The gap depends on the order: in r²SCAN+U and on the same k-points, another state, with opposed spins and no net moment, has a gap that is 0.51 eV narrower.", "In its magnetic order, a distortion shifts atoms by up to 0.01 Å, which is averaged out in the structure that is given."]}, "run_times": {"this_property": ["r²SCAN+U single point with electric field gradients (42 atoms, 72 k-points, spin-polarised): 2.3 min on 16 vCPUs (AMD EPYC).", "r²SCAN+U single point (42 atoms, 72 k-points, spin-polarised): 4.0 min on 16 vCPUs (Intel Xeon).", "Together these used 1.7 vCPU-hours."]}}